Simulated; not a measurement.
{"formula": "NbFeRh6", "space_group": "P4/mmm", "property": "magnetic ground state among collinear orders", "method": {"name": "r²SCAN", "program": "dft", "known_error": "On metals of V to Ni other than oxides and halides in our tests, it told rightly whether a magnet has a net moment or is an antiferromagnet in 82 of 96, made strong magnets' net moments 14% too large on average, and gave moments to 13 of 22 that have no magnetic order. Its competing phases and elements may have used any of our builds. Put on one zero, their energies agreed within 0.13 meV per atom in nine of ten, but about one magnetic run in fifty ended in another state."}, "notes": ["The moments are spins alone, and a site's is that within a sphere whose radius is about 0.4 of its atom's shortest bond.", "A label such as Rh1 counts that element's sites, in the structure's order.", "The polarisation is averaged over about 0.1 eV.", "Moments that are too large can reverse the polarisation's sign, as they do in iron.", "r²SCAN puts the magnetic metals Cr, Fe and Co too low in energy beside many of their compounds, so one that has been made can seem unstable, most of all where that element is among its competing phases.", "In our tests r²SCAN made most magnetic metals' net moments too large, a few by over half. A weak moment can be several times too large, and even a large one may not be real."], "caution": "Some of these results are doubtful; see the notes after them.", "structure": {"cell": {"a": 5.416, "c": 3.817}, "sites": [["Nb", "1a", 0, 0, 0], ["Fe", "1c", 0.5, 0.5, 0], ["Rh", "2f", 0, 0.5, 0], ["Rh", "4k", 0.2532, 0.2532, 0.5]], "relaxed_in": "r²SCAN", "starting_structure": "a calculated one from the Alexandria database"}, "values": {"magnetic_order": "ferromagnetic", "kind_of_order_is_decided_in_this_method": true, "net_moment_μB_per_formula_unit": 4.01, "magnetisation_T": 0.42, "site_moments_μB": {"Nb": -0.06, "Fe": 3.43, "Rh1": 0.12, "Rh2": 0.16}, "spin_polarisation_at_fermi_level_percent": 3, "list_of_orders": [{"order": "parallel spins", "energy_meV_per_magnetic_atom": 0}, {"order": "spins opposed in none of the Fe–Fe pairs at 3.82 Å and half at 5.42 Å", "energy_meV_per_magnetic_atom": 10.6}, {"order": "spins opposed in none of the Fe–Fe pairs at 3.82 Å and 1/4 at 5.42 Å", "energy_meV_per_magnetic_atom": 11.4}, {"order": "spins opposed in all of the Fe–Fe pairs at 3.82 Å and all at 5.42 Å", "energy_meV_per_magnetic_atom": 44}]}, "ground_state": {"method": "r²SCAN", "program": "dft", "energy_above_hull_meV_per_atom": 14}, "notes_on_the_results": {"notes": ["By their coarse meshes of k-points, the list's energies can be several meV off.", "This is the lowest state found from eight collinear starts. The list's distances and energies, per Fe, are from rougher runs with fewer k-points, on the structure relaxed from parallel spins. With the two compared states relaxed and with the full k-points, the best other state of short period lies 12.3 meV per Fe higher. An order that turns over less often, as with two layers up and two down, or unevenly, as with one spin in four, lies closer to parallel spins, at +11.5 meV per Fe with the full k-points, but isn't counted as the best other state. The list leaves out further states, from +56 up."]}}